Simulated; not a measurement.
{"formula": "KHfCl14", "space_group": "P1", "property": "orbital make-up of the electronic states", "method": {"name": "r²SCAN+rVV10, with Löwdin's projections of the states", "program": "our DFT code", "known_error": "In our tests on 61 crystals, our DFT code and VASP agreed within 0.05 eV on a centre and 1 point on a share nine times in ten, but another choice of orbitals often changes a share by 10 to 60% of itself, and typically moves a centre by 0.1 eV, or by 0.3 for an early metal's d and 0.7 for a metal's p."}, "notes": ["Our DFT code projects the states on free atoms' orbitals, made orthogonal by Löwdin's method, and our own script averages over energy, so counts and shares are approximate.", "A shell's centre is the mean energy of the middle 80% of its filled states, over all its element's atoms, and its marks are the means around their 10% and 90% points. Its count includes its share of the bonds, so a formally empty shell has one too.", "Energies are from the valence-band top, and states are counted down to −17 eV. A shell may have gaps between its marks, so its centre is a mean and needn't be a level. Weight in a distant band can pull a mark far out, and the centre too.", "The shares of the highest filled and the lowest empty state are means over any states that are degenerate with them. Those within 0.3 eV can differ, since a flatter band nearby can outweigh that state.", "The rest of the states lies in shells that aren't named, such as most elements' outer s, or in no orbital, as between the atoms. Most metals' empty p shells aren't projected on, so their neighbours' counts and shares take in part of that weight.", "These states are calculated without spin–orbit coupling, which would split Hf 5d.", "The remaining notes are on the crystal's structure and ground state.", "DFT overbinds the Cl₃⁻ ion. In our test of the free ion, Cl⁻ and Cl₂ bind by 1.07 eV in CCSD(T), but by 1.50 in r²SCAN and 1.29 in HSE06. So a crystal that holds it can seem more stable than it is, by about that difference for each ion. In our tests on three salts of Br₃⁻ and I₃⁻, which are measured from the solid halogens, r²SCAN and HSE06 differed by under 0.1 eV, against 0.6 to 0.7 for those of F₃⁻.", "r²SCAN+rVV10 can choose the wrong magnetic order, or give one to a crystal that really has none."], "caution": "The crystal's structure or ground state is in some doubt; see the notes after the results.", "structure": {"cell": {"a": 6.906, "b": 7.599, "c": 10.943, "alpha": 103.46, "beta": 106.79, "gamma": 111.41}, "sites": [["K", "1a", 0, 0, 0], ["Hf", "1a", 0.3498, 0.8123, 0.8291], ["Cl", "1a", 0.1576, 0.8023, 0.2122], ["Cl", "1a", 0.0116, 0.5919, 0.8471], ["Cl", "1a", 0.0111, 0.5193, 0.5786], ["Cl", "1a", 0.0794, 0.5411, 0.4129], ["Cl", "1a", 0.1843, 0.0226, 0.7675], ["Cl", "1a", 0.404, 0.4045, 0.2525], ["Cl", "1a", 0.4138, 0.4707, 0.0818], ["Cl", "1a", 0.4002, 0.3408, 0.5077], ["Cl", "1a", 0.502, 0.5755, 0.869], ["Cl", "1a", 0.4964, 0.1479, 0.5743], ["Cl", "1a", 0.5814, 0.0507, 0.0581], ["Cl", "1a", 0.595, 0.8931, 0.7102], ["Cl", "1a", 0.78, -0.0027, 0.4182], ["Cl", "1a", 0.9013, 0.8646, 0.2842]], "relaxed_in": "r²SCAN+rVV10", "starting_structure": "a calculated one from the Alexandria database"}, "values": {"filled_shells": {"K 3p": {"electrons_per_atom": 6.0, "centre_eV": -11.66, "lower_mark_eV": -11.7, "upper_mark_eV": -11.6}, "Hf 5d": {"electrons_per_atom": 2.4, "centre_eV": null, "lower_mark_eV": null, "upper_mark_eV": -1.7}, "Cl 3p": {"electrons_per_atom": 5.1, "centre_eV": -1.97, "lower_mark_eV": -4.8, "upper_mark_eV": -0.3}}, "shares_within_0.3_eV_of_the_valence_band_top_percent": {"Cl 3p": 99, "the rest": 1}, "shares_within_0.3_eV_of_the_conduction_band_bottom_percent": {"Cl 3p": 97, "the rest": 3}, "shares_of_the_highest_filled_state_percent": {"Cl 3p": 98, "the rest": 2}, "shares_of_the_lowest_empty_state_percent": {"Cl 3p": 97, "the rest": 3}, "other_spins_edge_below_the_valence_band_top_eV": 0.0, "other_spins_edge_above_the_conduction_band_bottom_eV": 2.2, "top_and_bottom_have_opposite_spins": true}, "ground_state": {"method": "r²SCAN+rVV10", "program": "our DFT code", "energy_above_hull_meV_per_atom": 107, "magnetic_order": "ferromagnetic", "kind_of_order_is_decided_in_this_method": false}, "notes_on_the_results": {"notes": ["Part of Hf 5d lies far down, among the s bands, which pull its lower mark down to −13.6 eV, and can pull its centre too, which comes out at −3.56 eV, so neither is given as a value.", "The highest energy at which K 3p holds most of the states is −11.62 eV, and the next band begins 0.35 eV above that.", "The remaining notes are on the crystal's structure and ground state.", "The crystal's relaxation moved far from the starting structure.", "Started from a learned potential's guess instead, DFT relaxes the crystal into another form, with space group P1 and 28.12 Å³ per atom, which is 30 meV per atom lower, and which the energy above the hull doesn't count.", "The magnetic order is undecided, since the lowest states are too close to rank with confidence.", "Where a spin is spread over several atoms, as here, the gap in r²SCAN+rVV10 was typically about half of HSE06's in our tests."]}, "run_times": {"this_property": ["Our DFT code, r²SCAN+rVV10 single point with density of states (16 atoms, 75 k-points, 486-point k-mesh for the density of states, spin-polarised): 2.6 min on 16 vCPUs (AMD EPYC)."]}}